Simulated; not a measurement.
{"formula": "YNiAl4", "space_group": "Cmcm", "property": "relaxed structure and formation energy", "method": {"name": "r²SCAN", "program": "dft", "known_error": "On alloys and other crystals with few anions or none in our tests, it missed measured formation enthalpies by 0.05 eV per atom and volumes by 1.5% on average."}, "notes": ["A learned potential took the relaxation's first steps, and DFT finished it. No distortion of lower symmetry was looked for, except any that an order of spins or orbitals brings, so the crystal may be unstable against one.", "The hull is built from a list of measured and predicted phases of these elements, in the same method. Most of those were relaxed by a learned potential and then loosely by DFT, which in a few left the potential's cell as it was.", "In our tests the cohesive energies of 22 transition metals missed by 0.4 eV per atom on average, and a compound carries its elements' errors in proportion.", "The states at the Fermi level are averaged over about 0.1 eV.", "A label such as Al1 counts that element's sites, in the structure's order.", "The formation energy is relative to hcp Y (ferromagnetic in r²SCAN, unlike the real metal; the moments lower it by about 40 meV per atom), ferromagnetic fcc Ni and fcc Al.", "Our list of phases has no other structure of this formula, so none was compared."], "values": {"formation_energy_eV_per_atom": -0.582, "energy_above_hull_meV_per_atom": 0, "cohesive_energy_eV_per_atom": 4.44, "band_gap_eV": 0.0, "states_at_fermi_level_per_eV_per_atom": 0.32, "unenhanced_sommerfeld_coefficient_mJ_per_K2_per_mol_of_atoms": 0.76, "density_g_per_cm3": 4.15, "volume_Å3_per_atom": 17.04, "magnetic_order": "none", "dimensions_of_bonding": 3, "is_polar": false, "nearest_neighbours_Å": {"Ni–Al": 2.29, "Al–Al": 2.59, "Y–Al": 2.99}, "neighbours": {"Y": "13 Al at 2.99 to 3.35 Å and 2 Ni at 3.13 Å", "Ni": "7 Al (1 at 2.29, 2 at 2.38 and 4 at 2.47 Å) and 2 Y at 3.13 Å", "Al1": "8 Al (4 at 2.87, 2 at 2.93 and 2 at 3.30 Å) and 4 Y at 3.17 Å [cuboctahedron]", "Al2": "1 Ni at 2.29 Å, 8 Al (4 at 2.87 and 4 at 2.95 Å) and 3 Y (1 at 2.99 and 2 at 3.35 Å) [distorted cuboctahedron]", "Al3": "3 Ni (1 at 2.38 and 2 at 2.47 Å), 6 Al at 2.59 to 2.95 Å and 3 Y (2 at 3.05 and 1 at 3.24 Å)"}, "shortest_distances_of_other_pairs_Å": {"Ni–Ni": 3.93}, "lowest_mixture_of_other_formulas": [{"formula": "YNi3Al9", "space_group": "R32", "share_of_atoms": 0.433, "formation_energy_eV_per_atom": -0.553, "structure_is_by_analogy": true}, {"formula": "YAl2", "space_group": "Fd-3m", "share_of_atoms": 0.4, "formation_energy_eV_per_atom": -0.581, "structure_is_from": "the Materials Project"}, {"formula": "Ni2Al3", "space_group": "P-3m1", "share_of_atoms": 0.167, "formation_energy_eV_per_atom": -0.64, "structure_is_from": "the Materials Project"}], "energy_above_that_mixture_meV_per_atom": -3}, "measured": ["Measured: formation enthalpy -327 kJ/mol, or -0.5649 eV/atom (high-temperature direct synthesis calorimetry).", "Measured: formation enthalpy -327 kJ/mol (high-temperature direct synthesis calorimetry)."], "structure": {"cell": {"a": 4.041, "b": 15.358, "c": 6.591}, "sites": [["Y", "4c", 0, 0.3827, 0.25], ["Ni", "4c", 0, 0.7267, 0.25], ["Al", "4a", 0, 0, 0], ["Al", "4c", 0, 0.5775, 0.25], ["Al", "8f", 0, 0.1896, 0.0534]], "relaxed_in": "r²SCAN", "before_relaxation": {"source": "a calculated one from the Materials Project", "space_group": "Cmcm", "cell": {"a": 4.048, "b": 15.355, "c": 6.562}, "sites": [["Y", "4c", 0, 0.3825, 0.25], ["Ni", "4c", 0, 0.7263, 0.25], ["Al", "4a", 0, 0, 0], ["Al", "4c", 0, 0.5771, 0.25], ["Al", "8f", 0, 0.1895, 0.0533]]}}, "notes_on_the_results": {"notes": ["The relaxed crystal is itself among the listed phases, one from the Materials Project, and the Materials Project or the COD lists a sample in its space group.", "No lower state came from starting with parallel or opposed spins."]}, "run_times": {"relaxation_and_ground_state": ["r²SCAN single point, 8 runs (12 atoms): from 6 s (162 k-points, light settings) to 41 s (162 k-points, spin-polarised, light settings) on 4 vCPUs (AMD EPYC), summing to 2.2 min.", "r²SCAN single point, 5 runs: from 4 s (12 atoms, 480 k-points) to 51 s (24 atoms, 100 k-points, spin-polarised, light settings) on 16 vCPUs, summing to 2.3 min.", "r²SCAN relaxation (12 atoms, 200 k-points, 5 steps): 32 s on 16 vCPUs (Intel Xeon).", "r²SCAN single point with band energies (12 atoms, 240 k-points, bands at 217 k-points): 12 s on 16 vCPUs (Intel Xeon).", "Together these used 57 vCPU-minutes."]}}